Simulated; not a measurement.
{"formula": "NbFeAl", "space_group": "P-62m", "property": "orbital make-up of the electronic states", "method": {"name": "r²SCAN, with Löwdin's projections of the states", "program": "our DFT code", "known_error": "In our tests on 61 crystals, our DFT code and VASP agreed within 0.05 eV on a centre and 1 point on a share nine times in ten, but another choice of orbitals often changes a share by 10 to 60% of itself, and typically moves a centre by 0.1 eV, or by 0.3 for an early metal's d and 0.7 for a metal's p."}, "notes": ["Our DFT code projects the states on free atoms' orbitals, made orthogonal by Löwdin's method, and our own script averages over energy, so counts and shares are approximate.", "A shell's centre is the mean energy of the middle 80% of its filled states, over all its element's atoms, and its marks are the means around their 10% and 90% points. Its count includes its share of the bonds, so a formally empty shell has one too.", "Energies are from the Fermi level, and states are counted down to −12 eV, or −17 for Nb 4d and Al 3p. A shell may have gaps between its marks, so its centre is a mean and needn't be a level. Weight in a distant band can pull a mark far out, and the centre too.", "Densities of states are of both spins, and are converged to about 5%, except beside narrow peaks and in dips. Those at the Fermi level are averaged over about 0.1 eV, so beside a steep edge they take in its tail.", "The rest of the states lies in shells that aren't named, such as most elements' outer s, or in no orbital, as between the atoms. Most metals' empty p shells aren't projected on, so their neighbours' counts and shares take in part of that weight.", "The remaining notes are on the crystal's structure and ground state.", "r²SCAN puts the magnetic metals Cr, Fe and Co too low in energy beside many of their compounds, so one that has been made can seem unstable, most of all where that element is among its competing phases.", "r²SCAN can give a metal moments that are too large, or that the real one lacks, and can choose the wrong order."], "caution": "The crystal's structure or ground state is in some doubt; see the notes after the results.", "values": {"filled_shells": {"Nb 4d": {"electrons_per_atom": 4.4, "centre_eV": -2.44, "lower_mark_eV": -5.0, "upper_mark_eV": -0.7}, "Fe 3d": {"electrons_per_atom": 6.8, "centre_eV": -2.26, "lower_mark_eV": -3.9, "upper_mark_eV": -0.7}, "Al 3p": {"electrons_per_atom": 2.3, "centre_eV": -3.24, "lower_mark_eV": -6.3, "upper_mark_eV": -0.9}}, "states_at_the_fermi_level_per_eV_per_atom": 0.34, "mean_states_per_eV_per_atom_in_ranges_from_the_fermi_level": {"−1.5 to 0 eV": 0.93, "−0.3 to 0 eV": 0.34, "0 to 0.3 eV": 0.47, "0 to 1.5 eV": 0.77}, "shares_at_the_fermi_level_percent": {"Fe 3d": 47, "Nb 4d": 32, "Al 3p": 15, "the rest": 6}, "states_at_the_fermi_level_per_eV_per_atom_of_its_element": {"Nb 4d": 0.32, "Fe 3d": 0.48, "Al 3p": 0.15}}, "structure": {"cell": {"a": 7.075, "c": 3.035}, "sites": [["Nb", "3f", 0.3816, 0, 0], ["Fe", "1a", 0, 0, 0], ["Fe", "2d", "1/3", "2/3", 0.5], ["Al", "3g", 0.72, 0, 0.5]], "relaxed_in": "r²SCAN", "starting_structure": "a calculated one from the Alexandria database"}, "ground_state": {"method": "r²SCAN", "program": "our DFT code", "energy_above_hull_meV_per_atom": 124, "magnetic_order": "antiferromagnetic", "kind_of_order_is_decided_in_this_method": false}, "notes_on_the_results": {"notes": ["Within 1.5 eV of the Fermi level the density of states, per eV and atom and averaged over about 0.1 eV, is highest (1.32) at −1.20 eV. Within 1.5 eV of the Fermi level it is lowest (0.34) at the Fermi level.", "The remaining notes are on the crystal's structure and ground state.", "Another structure of this formula, one from the Materials Project in space group Amm2, lies 121 meV per atom below the crystal.", "The magnetic order is undecided, since the lowest states are too close to rank with confidence.", "In its magnetic order, a distortion shifts atoms by up to 0.07 Å, which is averaged out in the structure that is given."]}, "run_times": {"this_property": ["Our DFT code, r²SCAN single point with density of states (18 atoms, 6×6×6 k-mesh, 11×11×11 k-mesh for the density of states, spin-polarised): 3.6 min on 16 vCPUs (Intel Xeon)."]}}